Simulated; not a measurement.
{"formula": "C5H12Br3Cu2N", "space_group": "P-1", "property": "Bader charges", "method": {"name": "r²SCAN+rVV10, with Bader's analysis of the density", "program": "our DFT code", "known_error": "In our tests on over 100 crystals, our DFT code's and VASP's mean charges of an element differed by 0.01 e in the median, and by about 0.3 e at most, in perchlorates, where our DFT code's match a calculation with all the electrons."}, "notes": ["Sites are numbered by element in the order of the structure's list, and are given only where an element's atoms differ by 0.05 e or more.", "A Bader charge is not an oxidation state: in a salt it's usually smaller, and in an alloy it also counts how the atoms share the space.", "Our own script averages the atoms' charges, and gives any maximum of the density on a bond between two like atoms of a non-metal or metalloid to those atoms.", "The remaining notes are on the crystal's structure and ground state.", "r²SCAN binds monovalent Cu in halides too weakly against divalent Cu and the metal, by 0.3 to 0.5 eV for each Cu atom in our tests against measurement. So it makes the real CuCl, CuBr and CuI unstable, and halides with less Cu too stable.", "r²SCAN+rVV10 puts Cu's and Ag's filled d levels too high, so such a compound's gap is typically 0.6 to 1.1 eV too narrow, and can close."], "structure": {"cell": {"a": 6.245, "b": 8.168, "c": 10.488, "alpha": 74.66, "beta": 88.91, "gamma": 84.34}, "sites": [["N", "2i", 0.1877, 0.271, 0.2285], ["H", "2i", 0.0456, 0.1702, 0.5529], ["H", "2i", 0.0556, 0.8654, 0.6682], ["H", "2i", 0.0714, 0.647, 0.6685], ["H", "2i", 0.1035, 0.3075, 0.1405], ["H", "2i", 0.1971, 0.4508, 0.473], ["H", "2i", 0.2627, 0.071, 0.4819], ["H", "2i", 0.2292, 0.5249, 0.2173], ["H", "2i", 0.2762, 0.1575, 0.2279], ["H", "2i", 0.3887, 0.2983, 0.5711], ["H", "2i", 0.4387, 0.4164, 0.1462], ["H", "2i", 0.4353, 0.7541, 0.6307], ["H", "2i", 0.4481, 0.5346, 0.6404], ["Cu", "2i", -0.0287, 0.881, 0.1073], ["Cu", "2i", 0.4479, 0.1277, 0.9002], ["C", "2i", 0.0366, 0.2366, 0.3429], ["C", "2i", 0.1609, 0.1913, 0.472], ["C", "2i", 0.2999, 0.3323, 0.4778], ["C", "2i", 0.3327, 0.4058, 0.231], ["C", "2i", 0.4541, 0.3613, 0.3612], ["Br", "2i", 0.1962, 0.3739, 0.8962], ["Br", "2i", 0.2759, 0.8637, 0.9116], ["Br", "2i", 0.266, 0.8506, 0.2644]], "relaxed_in": "r²SCAN+rVV10", "starting_structure": "a measured one from the Crystallography Open Database"}, "values": {"mean_charges_e": {"N": -1.09, "H": 0.11, "Cu": 0.49, "C": 0.11, "Br": -0.58}, "charges_of_unlike_sites_e": {"H1": 0.04, "H2": 0.06, "H3": 0.06, "H4": 0.46, "H5": 0.0, "H6": 0.0, "H7": 0.08, "H8": 0.45, "H9": 0.03, "H10": 0.07, "H11": 0.0, "H12": 0.04, "C1": 0.26, "C2": 0.01, "C3": 0.02, "C4": 0.25, "C5": 0.02, "Br1": -0.6, "Br2": -0.54, "Br3": -0.61}, "mean_basin_volumes_Å3": {"N": 10.1, "H": 6.1, "Cu": 14.7, "C": 8.3, "Br": 33.9}}, "ground_state": {"method": "r²SCAN+rVV10", "program": "our DFT code", "energy_above_hull_meV_per_atom": 60, "magnetic_order": "none"}, "run_times": {"this_property": ["Our DFT code, r²SCAN+rVV10 single point with Bader charges (46 atoms, 72 k-points): 41 s on 16 vCPUs (AMD EPYC)."]}}